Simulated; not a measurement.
{"formula": "Pb2VO2(SeO3)2Cl", "space_group": "P2_1", "property": "relaxed structure and ground state", "method": {"name": "r²SCAN+D3", "program": "dft", "in_general": "The crystal is relaxed with density functional theory in a plane-wave PAW code, using r²SCAN+D3, with spin. That is r²SCAN, a meta-GGA functional, with the D3(BJ) correction for dispersion forces. DFT starts from a learned potential's guess (PET-MAD or PET-OMat) where that lies near the starting structure, and from the starting structure too where the guess goes far. A few collinear magnetic orders are tried wherever a moment survives, and the relaxation keeps the starting symmetry unless such an order lowers it. All this is at 0 K, for perfectly ordered crystals, without zero-point energy, spin–orbit coupling or a Hubbard U. D3 adds an attraction between pairs of atoms, whose strength goes by their elements and their numbers of neighbours. It is used with Becke–Johnson damping and without its three-body term. D4 has one, but its pair terms differ too, since they depend on charges and have other fitted numbers. In the binding between layers, chains or molecules, that difference outweighed the triples in about half of 38 crystals that we compared. For some elements the pairs' strength can change abruptly with the number of neighbours, which put steps of up to 75 meV per atom in the energies of their measured crystals as we scaled the cells. Such steps turned up with Cr, Mn, Fe, Co, Ni, Ge, Mo, Tc, Ru, Pd, In, Sn, W, Re, Tl and Pb, though seldom with some of them.", "caveats": ["Spin–orbit coupling, which is left out, may narrow this gap. In our tests on 186 insulators with lead, pooled over methods from PBE and r²SCAN to hybrids and G₀W₀, it took 0.3 eV off the gap in the median, and up to 1.4."]}, "notes": ["The dispersion term of r²SCAN+D3 can change abruptly with an atom's number of neighbours. As we scaled measured crystals' cells, this put steps of up to 6 meV per atom in the energies of some with Pb. We didn't check this crystal or its elements' references for such a step. One could make its cell and energy wrong."], "values": {"volume_Å3_per_atom": 15.52, "density_g_per_cm3": 6.01, "formation_energy_eV_per_atom": -1.489, "band_gap_eV": 1.53, "least_direct_gap_eV": 1.62, "magnetic_order": "none"}, "structure": {"cell": {"a": 8.313, "b": 5.277, "c": 10.666, "beta": 111.74}, "sites": [["Pb", "2a", 0.1775, 0, 0.1852], ["Pb", "2a", 0.2949, 0.4607, 0.5058], ["V", "2a", 0.351, 0.4771, 0.9405], ["Se", "2a", 0.1266, 0.9686, 0.8047], ["Se", "2a", 0.4913, 0.4571, 0.2742], ["Cl", "2a", 0.1162, 0.9439, 0.4439], ["O", "2a", 0.0874, 0.4182, 0.2571], ["O", "2a", 0.1329, 0.2401, 0.8937], ["O", "2a", 0.1836, 0.7434, 0.9357], ["O", "2a", 0.3263, 0.3876, 0.1271], ["O", "2a", 0.3337, 0.5181, 0.7852], ["O", "2a", 0.4198, 0.716, 0.3332], ["O", "2a", 0.4421, 0.233, 0.372], ["O", "2a", 0.4718, 0.158, 0.9673]], "relaxed_in": "r²SCAN+D3", "starting_structure": "a measured one from the Crystallography Open Database", "before_relaxation": {"space_group": "P2_1", "cell": {"a": 8.333, "b": 5.317, "c": 10.71, "beta": 111.7}, "sites": [["Pb", "2a", 0.1767, 0, 0.1829], ["Pb", "2a", 0.2927, 0.458, 0.5025], ["V", "2a", 0.3467, 0.4774, 0.9432], ["Se", "2a", 0.125, 0.9668, 0.808], ["Se", "2a", 0.4919, 0.4532, 0.2748], ["Cl", "2a", 0.1195, 0.9442, 0.4466], ["O", "2a", 0.0885, 0.4186, 0.2591], ["O", "2a", 0.1312, 0.2324, 0.8981], ["O", "2a", 0.174, 0.7419, 0.9349], ["O", "2a", 0.3269, 0.3834, 0.1282], ["O", "2a", 0.3293, 0.5123, 0.7878], ["O", "2a", 0.424, 0.7131, 0.3324], ["O", "2a", 0.4433, 0.233, 0.3738], ["O", "2a", 0.4784, 0.1561, 0.9692]]}}, "measured": ["Measured at an unlisted temperature: a = 8.333 Å, b = 5.317 Å, c = 10.710 Å and β = 111.70° (Cao et al., Inorganic Chemistry, 2014; COD 4340646). The relaxed volume is 1.4% smaller. In the measured cell, the relaxed fractional coordinates put every atom within 0.08 Å of its measured place."], "notes_on_the_results": {"notes": ["Relaxed Pb₂VO₂(SeO₃)₂Cl: space group P2_1, 28 atoms in the primitive cell, 15.52 Å³ per atom, 6.01 g/cm³", "Neighbours: Pb1 has 7 O at 2.54 to 3.08 Å and 1 Cl at 3.00 Å [2 more O at 3.25 to 3.32 Å]. Pb2 has 6 O at 2.50 to 2.89 Å and 2 Cl at 2.90 and 3.06 Å [1 more Cl at 3.65 Å]. V has 6 O at 1.62 to 2.13 Å [VO₆ octahedron, uneven bonds, angles 74 to 104°]. Se1 and Se2 have 3 O at 1.67 to 1.76 Å [SeO₃ trigonal pyramid]. Cl has 3 Pb (1 at 2.90, 1 at 3.00 and 1 at 3.06 Å). O1 has 1 Se at 1.67 Å and 2 Pb at 2.54 and 2.58 Å. O2 and O4 have 1 Se at 1.70 to 1.71 Å, 1 V at 2.11 to 2.13 Å (Se–O–V 118 to 119°) and 1 Pb at 2.58 to 2.76 Å. O3 has 1 Se at 1.76 Å, 1 V at 1.97 Å (Se–O–V 119°) and 2 Pb at 3.00 and 3.08 Å. O5 has 1 V at 1.62 Å and 1 Pb at 2.89 Å (V–O–Pb 166°). O6 and O7 have 1 Se at 1.70 to 1.72 Å and 3 Pb at 2.50 to 2.78 Å. O8 has 2 V at 1.72 and 1.93 Å (149° apart). The shortest Pb–Se distance is 3.42 Å and V–V 3.52 Å.", "DFT ends in this structure both from the starting structure and from a learned potential's guess.", "Formation energy: −1.489 eV per atom, from fcc Pb (space group Fm-3m), bcc V (space group Im-3m), trigonal Se (space group P3_121), Cl₂ molecules and O₂ molecules.", "Magnetism: no moments survive from a start with parallel spins.", "Band gap (r²SCAN+D3): 1.53 eV, indirect, from a point near k = (0, 0.36, 0.5) to Γ. The least direct gap is 1.62 eV, at the zone-boundary point k = (0, 0, 0.5). Spin–orbit coupling, which is left out, may narrow this gap. In our tests on 186 insulators with lead, pooled over methods from PBE and r²SCAN to hybrids and G₀W₀, it took 0.3 eV off the gap in the median, and up to 1.4. Here k is in the reciprocal axes of the conventional cell."]}, "run_times": {"this_calculation": ["The learned potential PET-OMat, first guess at the structure, which DFT may not use (28 atoms): 10 s on 4 vCPUs (Intel Xeon).", "r²SCAN+D3 single point, 3 runs (28 atoms): from 11 s (24 k-points, spin-polarised) to 16 s (96 k-points) on 16 vCPUs (AMD EPYC), summing to 40 s.", "r²SCAN+D3 relaxation, 2 runs (28 atoms): 11 s (12 k-points, 7 steps) and 23 s (24 k-points, 12 steps) on 16 vCPUs (AMD EPYC).", "r²SCAN+D3 single point with band energies, 2 runs (28 atoms, 24 k-points): 10 s (bands at 20 k-points) and 18 s (bands at 58 k-points) on 16 vCPUs (AMD EPYC).", "s-dftd3, D3 dispersion energies at several volumes (28 atoms): 1 s on 4 vCPUs (AMD EPYC).", "Together these used 28 vCPU-minutes."]}}